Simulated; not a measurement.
{"formula": "CaWON2", "space_group": "P1", "property": "piezoelectric response", "method": {"name": "r²SCAN, from the Berry phases and stresses of strained cells, the Born charges and the vibrations at Γ, at 0 K", "program": "dft", "known_error": "In our tests of r²SCAN on three crystals like wurtzite, d₃₃ was 2 to 20% from the measured one, and a soft crystal's coefficients, or those whose electrons' and atoms' parts largely cancel, can be much further off."}, "notes": ["The coefficients are the independent ones of one domain, in Voigt's notation, with x along a and y in the plane of a and b. e is for a held strain, and d for a free crystal. Both change sign in the inverted crystal.", "The values leave out spin–orbit coupling."], "values": {"largest_longitudinal_e_C_per_m2": 5.6, "largest_longitudinal_d_pC_per_N": 35.0, "largest_shear_d_pC_per_N": 52.4, "size_of_hydrostatic_d_pC_per_N": 26.1, "largest_longitudinal_g_mV_m_per_N": 70.3, "largest_thickness_coupling_k2_percent": 27.0, "largest_shear_thickness_coupling_k2_percent": 32.1, "largest_clamped_film_e31f_C_per_m2": 4.05, "largest_harvesting_figure_GPa": 30.2, "e_C_per_m2": {"e11": -1.28, "e12": 0.74, "e13": 0.25, "e14": -0.74, "e15": -2.82, "e16": -0.99, "e21": -0.44, "e22": 1.6, "e23": -0.02, "e24": -1.94, "e25": -0.61, "e26": -0.96, "e31": -1.56, "e32": -2.54, "e33": -4.65, "e34": 0.47, "e35": -0.8, "e36": -0.51}, "d_pC_per_N": {"d11": -8.8, "d12": 5.9, "d13": -1.5, "d14": -10.4, "d15": -41.6, "d16": -16.8, "d21": -7.2, "d22": 12.0, "d23": 0.2, "d24": -30.8, "d25": -8.1, "d26": -10.9, "d31": 2.6, "d32": -7.9, "d33": -19.9, "d34": 16.2, "d35": -21.0, "d36": -10.0}}, "structure": {"cell": {"a": 5.516, "b": 5.533, "c": 9.632, "alpha": 74.29, "beta": 73.61, "gamma": 60.7}, "sites": [["Ca", "1a", 0, 0, 0], ["Ca", "1a", 0.2383, 0.2488, 0.2526], ["Ca", "1a", 0.4919, 0.49, 0.4991], ["Ca", "1a", 0.7449, 0.7788, 0.7348], ["W", "1a", 0.0939, 0.1504, 0.6344], ["W", "1a", 0.3542, 0.3984, 0.8727], ["W", "1a", 0.6291, 0.6328, 0.1173], ["W", "1a", 0.8778, 0.8561, 0.3672], ["O", "1a", 0.0791, 0.9032, 0.5303], ["O", "1a", 0.5181, 0.0271, 0.5312], ["O", "1a", 0.5618, 0.3766, 0.0441], ["O", "1a", 0.7846, 0.2494, 0.3019], ["N", "1a", 0.0203, 0.4843, 0.0339], ["N", "1a", 0.2112, 0.3155, 0.7521], ["N", "1a", 0.232, 0.717, 0.255], ["N", "1a", 0.2987, 0.7505, 0.7863], ["N", "1a", 0.487, 0.9447, 0.992], ["N", "1a", 0.6839, 0.8099, 0.2595], ["N", "1a", 0.7647, 0.2073, 0.7671], ["N", "1a", 0.9605, 0.4802, 0.502]], "relaxed_in": "r²SCAN", "starting_structure": "a calculated one from the Open Quantum Materials Database"}, "ground_state": {"method": "r²SCAN", "program": "dft", "energy_above_hull_meV_per_atom": 0, "magnetic_order": "none"}, "notes_on_the_results": {"notes": ["Elastic constants, with the atoms free and no field: C₁₁ = 327, C₁₂ = 124, C₁₃ = 89.9, C₂₂ = 296, C₂₃ = 77.5, C₃₃ = 262, C₄₄ = 81.2, C₅₅ = 76.6 and C₆₆ = 99.1 GPa, among others.", "The longitudinal e is largest in size along (x, y, z) = (0.62, 0.29, 0.73), at −5.60 C/m². Of that, −0.01 comes from the electrons with the atoms held, and −5.59 from the atoms' shifts.", "A plate's most nearly longitudinal thickness vibration has a coupling k² of up to 27.0%, with the plate's normal along (x, y, z) = (0.64, 0.17, 0.75). Along it, the static permittivity with the cell held is 42.7, and the stiffness against stretching is 219 GPa. A shear thickness vibration's k² is up to 32.1%, with the normal along (x, y, z) = (0.46, 0.89, 0.00). Its motion is along (x, y, z) = (0.52, −0.35, 0.78), with an e of 3.26 C/m² in size and a stiffness at zero field of 64.5 GPa. The static permittivity along that normal is 39.4.", "In a film that its substrate holds in the plane, the transverse coefficient e₃₁,f, which is the charge on its faces for a stretch in the plane, is up to 4.05 C/m² in size, with the film's normal along (x, y, z) = (0.81, 0.45, 0.38). With that normal, e₃₁,f is +4.05 C/m² for a stretch along (x, y, z) = (−0.58, 0.73, 0.36), against +1.89 for one across that. Of the +4.05, −0.26 comes from the electrons with the atoms held, and +4.31 from the atoms' shifts. The harvesting figure e₃₁,f²/ε is up to 30.2 GPa, with the normal along (x, y, z) = (0.77, 0.41, 0.49), where e₃₁,f is 4.03 C/m² in size and the film's relative permittivity is 60.7.", "In size, the largest longitudinal d is 35.0 pC/N, along (x, y, z) = (0.70, 0.30, 0.64). The largest voltage coefficient g of a plate with electrodes on its faces, which is d over the free crystal's permittivity, both along its normal, is 70.3 mV m/N, along (x, y, z) = (0.13, −0.80, 0.58). The largest shear coefficient of any cut is 52.4 pC/N in size, with the field along (x, y, z) = (0.64, 0.76, −0.07), and the shear in a plane that contains the field. The hydrostatic coefficient, which is the polarisation that an equal pressure on all sides gives, is 26.1 pC/N in size.", "The remaining notes are on the crystal's structure and ground state.", "At its size, the gap in r²SCAN is typically 20 to 40% too narrow, by our tests, and can be under half the real one."]}, "run_times": {"this_property": ["r²SCAN DFPT Γ-point phonons, permittivity and Born charges with their ground state (20 atoms, 108 k-points, further k-points of its own for the field's response): 2.9 min on 16 vCPUs (AMD EPYC).", "r²SCAN single point with Berry-phase polarisation, 13 runs (20 atoms, 144 k-points): 11 to 41 s each on 16 vCPUs, summing to 4.6 min.", "Together these used 2.0 vCPU-hours."]}}